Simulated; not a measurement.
{"formula": "HfO2", "space_group": "Pnma", "property": "point defect", "of": {"defect": "interstitial O"}, "method": {"name": "DD-RSH-CAM supercell at one k-point, with the atoms held where r²SCAN left them after a search in PBEsol, and corrected for its size", "program": "VASP 6.6.1, with our DFT code for the band gap and the permittivities, and pydefect 0.10.1 for the correction"}, "notes": ["Charges from +2 to −2 were calculated, in a supercell of 96 atoms whose images lie 10.8 Å apart. There, at one mean-value k-point, away from Γ, VASP relaxed 19 defect structures with PBEsol, and then, with r²SCAN, the best at each charge that the defect held. A relaxation stops, often at its first step in the second functional, once it is predicted to gain under 4 meV more in the first or 8 meV in the second, and that gain is counted. One that runs out of steps may have up to 50 meV left. The size correction (after Kumagai and Oba) uses a static permittivity of 25 to 27 by axis.", "Only its likeliest places were calculated, so a lower one may have been missed. Only the nearest neighbours are listed, so longer bonds may be left out.", "The remaining notes are on the crystal's structure and ground state.", "The gap in r²SCAN is typically 20 to 30% too narrow, by our tests."], "caution": "Some of these results are doubtful; see the notes after them.", "structure": {"cell": {"a": 5.541, "b": 3.317, "c": 6.468}, "sites": [["Hf", "4c", 0.2479, 0.25, 0.109], ["O", "4c", 0.3602, 0.25, 0.4244], ["O", "4c", 0.4775, 0.25, 0.8404]], "relaxed_in": "r²SCAN", "starting_structure": "a calculated one from the Materials Project"}, "values": {"host_band_gap_eV": 5.66, "stable_charges": [2, 0, -2], "transition_levels": [{"charges": "+2/0", "above_valence_band_eV": 1.25, "below_conduction_band_eV": 4.41}, {"charges": "0/-2", "above_valence_band_eV": 3.88, "below_conduction_band_eV": 1.79}]}, "ground_state": {"method": "r²SCAN", "program": "our DFT code", "energy_above_hull_meV_per_atom": 116, "magnetic_order": "none"}, "notes_on_the_results": {"notes": ["VASP then ran DD-RSH-CAM on six of the defect's structures and on the perfect cell, with the atoms held. Those are the states that were stable in r²SCAN or might become so, and the hybrid hasn't tested any other charge. The valence-band top is the perfect cell's highest level, moved by r²SCAN's step from its k-point to the true top, and the gap of 5.7 eV is DD-RSH-CAM's by our DFT code. These values leave out spin–orbit coupling, which narrows the ground state's gap by 0.05 eV. DD-RSH-CAM's share of exact exchange falls from 100% at short range to 19% at long range, which is the inverse of the crystal's electronic permittivity, and is half way between at 0.3 Å. Where a band edge is made of d levels whose shell isn't full, DD-RSH-CAM's gap can be far too wide: by 1 to 3 eV in the monoxides from MnO to NiO (Liu et al., 2020, J. Phys.: Condens. Matter 32, 015502). In our tests it is 0.7 eV too wide in TiO₂, whose shell is empty, and in LiCoO₂, whose cobalt has no moment, it is 6.5 eV where HSE06 gives 4.2.", "As the Fermi level rises through the gap, the defect's charge goes from +2 to 0, then −2. (+2/0) lies 1.25 eV above the valence-band top and 4.41 eV below the conduction-band bottom. It takes more than one electron at once (negative U), and there the charge +1 lies 0.11 eV higher. (0/−2) lies 3.88 eV above the valence-band top and 1.79 eV below the conduction-band bottom. It takes more than one electron at once (negative U), and there the charge −1 lies 0.15 eV higher.", "Counting from the valence-band top, the study from r²SCAN's energies, in HSE06's gap of 5.0 eV, has (+2/+1) at 0.38 eV; (+1/0) at 0.87 eV; (0/−2) at 3.34 eV. That puts (+2/+1) 4.60 eV, (+1/0) 4.11 eV and (0/−2) 1.64 eV below HSE06's conduction-band bottom.", "At a charge of −2, it has 4 Hf at 2.00 to 2.26 Å and 4 O at 2.04 to 2.26 Å. At a charge of 0, it has 1 O at 1.43 Å. At a charge of +2, it has 1 O at 1.49 Å, and one O atom has moved 1.0 Å away from it.", "At a charge of +1, DD-RSH-CAM leaves a force of 2.3 eV/Å, net of any in the perfect cell, on an atom of a localised state that misses being stable by 0.11 eV, so that state might gain up to some tenths of an eV by relaxing.", "The remaining notes are on the crystal's structure and ground state.", "The crystal lies 116 meV per atom above another structure of this formula, a measured one (COD 1528988) in space group P2_1/c."], "on_the_method": {"known_error": "This sort of defect wasn't checked systematically, but donors' levels deeper than 0.1 eV were 0.4 eV from measured ones on average, and anion vacancies' 0.2 eV."}}, "run_times": {"this_property": ["Our DFT code, r²SCAN DFPT permittivity and Born charges with their ground state (12 atoms, 72 k-points, further k-points of its own for the field's response): 10 s on 16 vCPUs (AMD EPYC).", "Our DFT code, RPA@r²SCAN dielectric matrix at one q-point with its ground state (12 atoms, 4 k-points, 1,067 empty bands, 150 eV screening cutoff): 16 s on 16 vCPUs (Intel Xeon).", "Our DFT code, DD-RSH-CAM single point (12 atoms, 54 k-points): 26 s on 16 vCPUs (AMD EPYC).", "Our DFT code, r²SCAN single point (12 atoms, 72 k-points): 4 s on 4 vCPUs (Intel Xeon 6975P-C).", "Our DFT code, HSE06 single point (12 atoms, 54 k-points): 21 s on 16 vCPUs (AMD EPYC).", "Our DFT code, r²SCAN single point with band energies (12 atoms, 250 k-points, bands at 4 k-points): 8 s on 4 vCPUs (AMD EPYC 9R45).", "Our DFT code, r²SCAN DFPT Γ-point phonons, permittivity and Born charges with their ground state (12 atoms, 72 k-points, further k-points of its own for the field's response): 21 s on 16 vCPUs (AMD EPYC).", "pydefect, finite-size charge corrections, 29 runs: 2 to 3 s each on 4 vCPUs, summing to 65 s.", "Its runs, timed or not, include those on the perfect crystal, and the semilocal search for the defect's structures."]}}